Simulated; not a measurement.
{"title": "the first reaction of F• near the Ge–Ge back bond of (*Ge)₂GeBr₂, on Ge(100)-(2×1), with one Br on each dimer atom (after 1 Br₂)", "sort": "an etchant's first reaction at a bond", "process": "chemical etching, by neutral molecules or atoms in a vacuum, with no ions, light or solvent", "equation": "the surface + F(g) → F (on its neighbour Ge41), with none of the surface's bonds parted", "notation": "A star marks an atom that is bound to the rest of the solid, a dot a dangling bond, and (g) one molecule or atom in the gas.", "surface": "Ge(100)-(2×1), with one Br on each dimer atom. It was made from the H-ended face, with Br in place of each H. The surface had already been through (*Ge)₂(*GeBr)GeBr + Br₂(g) → (*Ge)₂GeBr₂ + *GeBr₂. Each earlier step gave the lowest such product that a search found, whatever its barrier. Br81 also leans on Ge52, at 2.7 Å, which the site's formula leaves out.", "molecules": ["F, fluorine atom"], "method": {"slab": "The slab was cut from the bulk crystal, with 7 atomic layers and an H-capped back. The lowest 2 layers and their H are held. For this record DFT relaxed all but the 32 held atoms of the slab's 82 (Ge₅₆H₁₆Br₁₀), in a periodic cell of 11.31 by 11.31 Å at 90° (1.28 nm²) that is 27.5 Å high.", "dft": "Plane-wave PAW DFT, with a cutoff of 570 eV (around which the plane waves fade out), a 2×2 mesh of k-points shifted from Γ by 0.5 and 0.5 of a step, Gaussian smearing of 0.01 eV and a dipole correction. Each gas is one molecule in a box, at the same cutoff. Structures were converged on r²SCAN+rVV10's own forces, to 0.03 eV/Å unless a doubt says otherwise, by our optimiser, in which a learned potential only chooses the next point. Each energy is then a single point with a search for lower electronic states, magnetic ones included. The values in HSE06-D3(BJ), rev-vdW-DF2 and RPBE are such single points on r²SCAN+rVV10's structures, and not those methods' own minima or saddles. RPBE has no dispersion term, so can put a state that dispersion binds, as it does a large adsorbed molecule, far too high.", "search": "Paths were searched with the potential PET-MAD (PET-MAD-S 1.6, learned from r²SCAN without spin), with D3(BJ) added. From 3 choices of reacting atoms it relaxed 112 poses with the bonds half made, tried to climb from 16 of them to saddles, and drove the bonds from 26 other starts, and found 2 paths, repeats included. The choices were of these sorts: at the reacting atom; at its neighbour. 3 of the lowest paths were then tried in DFT. The record gives one that runs downhill from the gas if there is one, and otherwise the lowest, preferring those without side reactions. Each saddle has a negative curvature in DFT, and was followed down on both sides. A lower path, or another reaction altogether, may exist. Any barrier between the gas and the path's start wasn't searched for in DFT. Beside those counts, a second search from 34 new starts, with another learned potential, offered DFT two further paths. Paths that begin after some other reaction were refused.", "zero_point_terms": "They are harmonic, from the vibrations of 8 atoms at and around the reacting bonds, with all the others held.", "warnings": "The optimiser's points go through the program's interface for dynamics, which can warn of a trajectory's energy whenever the search jumps to an unrelated structure. A real change of electronic state at a given structure shows against its single point, and is then listed as a doubt."}, "known_errors": ["For five abstractions of H from silanes and germane by H or Br atoms in the gas, whose measured activation energies are 0.03 to 0.22 eV, r²SCAN+rVV10 and HSE06-D3(BJ) gave no barrier, and CCSD(T) on r²SCAN+rVV10's paths was 67% too low, so all missed our mark. The highest step of one atom's removal didn't predict the measured activation energies of eight whole etches of Si and SiO₂, and missed our mark. Three of those, all by halogens or their atoms, had a stage for which no path to a stable product was found, and the other five were off by 0.8 eV on average (about 80%).", "In a random 44 steps with a whole barrier, a harder search from another seed moved that by a mean 0.04 eV (3%), and lowered no highest saddle by over 0.05 eV, but in two it found only a barrier 0.3 or 0.5 eV (5 or 48%) higher. Of eight with a partial or stray path, it lowered one by 1.05 eV (75% of those barriers' mean). Of 11 with no barrier, it gave a saddle in one. ", "Energies are electronic ones, extrapolated to no smearing, with no zero-point, thermal or entropy terms and no spin–orbit coupling. They hold for this slab and coverage, and the slab's size wasn't varied for this case.", "A surface that earlier steps prepared may not be in its lowest form. ", "Only this bond was searched, so the etchant may react more easily at another. "], "doubts": ["Semilocal DFT spreads an unpaired electron too widely, which usually lowers a radical's barriers, and can remove them.", "Some of these results are doubtful; see the notes after them."], "reacting_bonds": {"mechanism_searched": "A search for the cleavage of just this bond found no path from the whole etchant and surface. So this one asked only for the radical's binding to either of its atoms, and the equation tells what followed.", "how_the_search_began": "at its neighbour", "bonds_to_form": ["Ge41–F83"]}, "outcome": "One saddle was found on the path. The etchant first binds elsewhere (Ge46–F83), so the path starts from there.", "values": [{"quantity": "barrier, from where the etchant first binds", "definition": "The energy of the saddle less that of the path's start.", "eV": {"r²SCAN+rVV10": 0.31, "HSE06-D3(BJ)": 0.33, "rev-vdW-DF2": 0.19, "RPBE": 0.19}, "agreement": "The slab's 3 methods with dispersion span 0.14 eV, or 45% of r²SCAN+rVV10's value.", "zero_point_term_to_add_eV": {"r²SCAN+rVV10": -0.03}}, {"quantity": "saddle's energy from the gas", "definition": "The energy of the saddle less that of the reactants apart. It's negative where the saddle lies below the gas's level.", "eV": {"r²SCAN+rVV10": -2.56, "HSE06-D3(BJ)": -2.07, "rev-vdW-DF2": -3.07, "RPBE": -2.5}, "agreement": "The slab's 3 methods with dispersion agree on the sign, and span 1.00 eV, or 39% of r²SCAN+rVV10's value. RPBE, without dispersion, has the same sign as r²SCAN+rVV10.", "zero_point_term_to_add_eV": {"r²SCAN+rVV10": 0.02}}, {"quantity": "reverse barrier, for a part of the step", "definition": "The energy of the saddle less that of the path's end.", "eV": {"r²SCAN+rVV10": 0.21, "HSE06-D3(BJ)": 0.21, "rev-vdW-DF2": 0.13, "RPBE": 0.12}, "agreement": "The slab's 3 methods with dispersion span 0.08 eV, or 38% of r²SCAN+rVV10's value.", "zero_point_term_to_add_eV": {"r²SCAN+rVV10": -0.02}}, {"quantity": "reaction energy", "definition": "The energy of the path's end less that of the reactants apart. It's negative where the step releases energy. The product is the minimum in which this path ends, and may not be the lowest.", "eV": {"r²SCAN+rVV10": -2.77, "HSE06-D3(BJ)": -2.28, "rev-vdW-DF2": -3.2, "RPBE": -2.62}, "agreement": "The slab's 3 methods with dispersion agree on the sign, and span 0.92 eV, or 33% of r²SCAN+rVV10's value. RPBE, without dispersion, has the same sign as r²SCAN+rVV10.", "zero_point_term_to_add_eV": {"r²SCAN+rVV10": 0.04}}], "notes": ["HSE06-D3(BJ)'s values are less sure, since the program warned of the path's start and the saddle (gap may close)."], "states": {"about": "All of these are r²SCAN+rVV10's, unless a key names another method. An atom's number is its place in the cell, and a bonded neighbour is any atom within about 1.3 times the sum of the covalent radii, which at a saddle can be a mere contact. Energies count from the surface before the step, with any arriving gas far away. An imaginary wavenumber is from DFT's curvature along a direction that the optimiser's model gave, so its size is a lower limit. Bader's charges are left out where their basins were doubtful, and on a slab with covalent bonds between like atoms, where their signs can mislead. Löwdin's are on another scale, and are too positive by the electrons that their orbitals miss, as their mean shows. Atoms' moments are Hirshfeld's. A slab's gap and edges are those of the whole thin slab at its k-points, surface states and underside included, so they aren't the material's own. Those points omit Γ, so they can overstate even the slab's gap, and serve only to compare states. The dipole is the whole cell's, and is positive where its positive end is on top.", "in_order": [{"state": "the surface before the step", "is": "a minimum", "bonded_neighbours_Å": {"Ge41": "Ge49 2.43, Ge36 2.43, Ge56 2.44, Ge33 2.48"}, "loewdin_charges_e": {"Ge41": -0.01, "mean of all atoms": 0.03}, "gap_eV": {"r²SCAN+rVV10": 1.07, "HSE06-D3(BJ)": 1.46}, "band_edges_from_the_vacuum_eV": {"r²SCAN+rVV10": {"highest_filled": -5.97, "lowest_empty": -4.9}, "HSE06-D3(BJ)": {"highest_filled": -6.2, "lowest_empty": -4.74}}, "dipole_e_Å": -0.88}, {"state": "the arriving gas", "is": "an atom of F", "bonded_neighbours_Å": {"F83": "none"}, "loewdin_charges_e": {"F83": 0.0, "mean of all atoms": 0.0}, "moments_muB": {"molecule": 1.0, "F83": 1.0}}, {"state": "the path's start", "is": "a minimum", "energy_eV": -2.87, "lengths_Å": {"Ge41–F83": 2.99}, "bonded_neighbours_Å": {"Ge41": "Ge49 2.44, Ge56 2.44, Ge36 2.45, Ge33 2.48", "F83": "Ge46 1.84"}, "loewdin_charges_e": {"Ge41": 0.03, "F83": -0.51, "mean of all atoms": 0.03}, "moments_muB": {"cell": 1.0, "Ge38": 0.14}, "gap_eV": {"r²SCAN+rVV10": 0.11, "HSE06-D3(BJ)": 0.24}, "dipole_e_Å": -0.93, "other_bonds_since_the_reactants": "Ge46–F83 formed"}, {"state": "the saddle", "is": "a saddle", "energy_eV": -2.56, "lengths_Å": {"Ge41–F83": 2.15}, "imaginary_wavenumber_per_cm": 184, "bonded_neighbours_Å": {"Ge41": "F83 2.15, Ge56 2.45, Ge49 2.45, Ge33 2.47, Ge36 2.63", "F83": "Ge41 2.15, Ge46 2.22"}, "loewdin_charges_e": {"Ge41": 0.24, "F83": -0.53, "mean of all atoms": 0.03}, "moments_muB": {"cell": 0.98}, "gap_eV": {"r²SCAN+rVV10": 0.03, "HSE06-D3(BJ)": 0.15}, "dipole_e_Å": -0.93, "other_bonds_since_the_reactants": "Ge46–F83 formed"}, {"state": "the path's end", "is": "a minimum", "energy_eV": -2.77, "lengths_Å": {"Ge41–F83": 1.86}, "bonded_neighbours_Å": {"Ge41": "F83 1.86, Ge56 2.45, Ge49 2.46, Ge33 2.47, Ge36 2.77", "F83": "Ge41 1.86"}, "loewdin_charges_e": {"Ge41": 0.41, "F83": -0.53, "mean of all atoms": 0.03}, "gap_eV": {"r²SCAN+rVV10": 0.0, "HSE06-D3(BJ)": 0.0}, "dipole_e_Å": -0.88}]}, "structures": {"about": "Positions in Å of the reacting groups and the atoms that hold them, with the vacuum along +z. The minima and saddles are r²SCAN+rVV10's. The slab is periodic in its plane, so two bonded atoms may be printed a cell apart.", "the path's start": "Ge33 2.81 5.68 12.64; Ge36 5.77 2.81 12.57; Ge41 4.27 4.15 13.95; Ge46 1.49 6.85 14.42; Ge49 5.75 5.67 15.15; Ge56 3.36 2.33 15.31; F83 2.12 5.52 15.52", "the saddle": "Ge33 2.81 5.67 12.56; Ge36 5.66 2.92 12.68; Ge41 4.02 4.29 14.20; Ge46 1.46 6.94 14.20; Ge49 5.75 5.72 15.20; Ge56 3.35 2.26 15.39; F83 2.50 5.32 15.32", "the path's end": "Ge33 2.80 5.66 12.68; Ge36 5.58 3.01 12.74; Ge41 3.90 4.36 14.47; Ge46 1.32 7.12 13.99; Ge49 5.79 5.72 15.28; Ge56 3.35 2.17 15.43; F83 2.69 5.17 15.62"}, "notes_on_the_results": {"doubts": ["The layer is crowded, with a Br of the reacting atom 3.09 Å from another atom's, and the energies include that strain or its relief.", "One of the potential's lowest adsorbed complexes reacted as DFT relaxed it, by this step or another, so there may be a way with no barrier.", "In the path's end the total moment doesn't fit the number of electrons, since levels are partly filled over the k-points. That is no true spin state of one reacting site.", "Before the step Br81 bridges the reacting atom and another, which the site's formula doesn't show."]}, "run_times": ["r²SCAN+rVV10 relaxation, with the learned potential PET-MAD choosing the steps, 13 runs (80 to 83 atoms): 38 to 2,561 s each on 16 vCPUs (AMD EPYC, AMD EPYC 9755, Intel Xeon).", "r²SCAN+rVV10 single point, with a search for lower electronic states, 16 runs (80 to 83 atoms): 90 to 794 s each on 16 vCPUs (AMD EPYC, AMD EPYC 9755, Intel Xeon).", "search for the lowest product with the learned potential PET-MAD and D3(BJ), 2 runs (82 to 83 atoms): 268 to 277 s each on 16 vCPUs (AMD EPYC, Intel Xeon).", "r²SCAN+rVV10 relaxation of a molecule in the DFT code, with the learned potential PET-MAD choosing the steps, 2 runs (1 to 2 atoms): 9 to 19 s each on 8 vCPUs (AMD EPYC).", "r²SCAN+rVV10 single point of a molecule in the DFT code, with a search for lower electronic states, 2 runs (1 to 2 atoms): 12 to 22 s each on 8 vCPUs (AMD EPYC).", "relaxations with the learned potential PET-MAD and D3(BJ) (82 atoms): 109 s on 8 vCPUs (Intel Xeon).", "search for the step's paths with the learned potential PET-MAD and D3(BJ), 2 runs (83 atoms): 3,191 to 3,294 s each on 16 vCPUs (AMD EPYC, Intel Xeon).", "starts for a second search with the learned potential PET-MAD and D3(BJ), 2 runs (83 atoms): 209 to 244 s each on 8 vCPUs (AMD EPYC, Intel Xeon).", "searches for saddles and their ends with a learned potential, and not DFT, 2 runs (83 atoms): 75 to 87 s each on one shared H100.", "rev-vdW-DF2 single point of a molecule in the DFT code, with a search for lower electronic states (1 atoms): 17 s on 8 vCPUs (AMD EPYC).", "RPBE single point of a molecule in the DFT code, with a search for lower electronic states (1 atoms): 8 s on 8 vCPUs (AMD EPYC).", "HSE06-D3(BJ) single point of a molecule in the DFT code, with a search for lower electronic states (1 atoms): 10 s on 8 vCPUs (AMD EPYC).", "rev-vdW-DF2 single point, with a search for lower electronic states, 3 runs (82 to 83 atoms): 156 to 211 s each on 16 vCPUs (AMD EPYC, Intel Xeon).", "RPBE single point, with a search for lower electronic states, 3 runs (82 to 83 atoms): 193 to 396 s each on 16 vCPUs (Intel Xeon).", "HSE06-D3(BJ) single point, with a search for lower electronic states, 3 runs (82 to 83 atoms): 24 to 30 s each on one H100.", "r²SCAN+rVV10 force constants by finite differences in the DFT code, 6 runs (82 to 83 atoms): 1,260 to 4,848 s each on 16 vCPUs (AMD EPYC 9755, Intel Xeon 6975P-C).", "r²SCAN+rVV10 force constants by finite differences in the DFT code (1 atoms): 24 s on 8 vCPUs (AMD EPYC).", "single points on a second search's paths with the learned potential PET-MAD and D3(BJ) (83 atoms): 82 s on 4 vCPUs (AMD EPYC).", "r²SCAN+rVV10 search for saddles and their ends in the DFT code, with the learned potential PET-MAD choosing the steps, 2 runs (83 atoms): 4,166 to 5,208 s each on 16 vCPUs (Intel Xeon, Intel Xeon 6975P-C).", "rev-vdW-DF2 single points on 3 structures in the DFT code, with a search for lower electronic states (83 atoms): 1,168 s on 16 vCPUs (Intel Xeon 6975P-C).", "RPBE single points on 3 structures in the DFT code, with a search for lower electronic states (83 atoms): 754 s on 16 vCPUs (Intel Xeon 6975P-C).", "HSE06-D3(BJ) single points on 3 structures in the DFT code, with a search for lower electronic states (83 atoms): 106 s on one H100.", "search for open lines to the bond with the learned potential PET-MAD and D3(BJ) (83 atoms): 444 s on 16 vCPUs (AMD EPYC).", "r²SCAN+rVV10 search for a direct attack in the DFT code, with the learned potential PET-MAD choosing the steps, 3 runs (83 atoms): 2,865 to 4,405 s each on 16 vCPUs (AMD EPYC).", "search for an intact product with the learned potential PET-MAD and D3(BJ) (83 atoms): 518 s on 16 vCPUs (AMD EPYC)."]}